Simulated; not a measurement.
{"material": "A free film of polar orthorhombic (Pca2₁) Hf0.5Zr0.5O2 with (011) faces, 10 layers of cations thick, at its crystal's own lattice, bare", "series": ["A free film of polar orthorhombic (Pca2₁) Hf0.5Zr0.5O2 with (011) faces, at its crystal's own lattice, bare. What changes is the thickness.", "A free film of a compound in the phase polar orthorhombic (Pca2₁) with (011) faces, 10 layers of cations thick, at its crystal's own lattice, bare. What changes is the compound.", "A free film of Hf0.5Zr0.5O2 with faces that come from the fluorite cube's {110}, 10 layers of cations thick, at its crystal's own lattice, bare. What changes is the phase and its face."], "method": "Plane-wave PAW DFT in VASP 6.6.1, with static nuclei and a 600 eV cutoff, on a neutral periodic film of Hf10Zr10O40 with 14 Å of vacuum and a dipole correction. It was cut from the crystal's r²SCAN+rVV10 structure (indexed on a cell of 5.248, 5.039 and 5.061 Å at 90.0°, 90.2° and 90.0°), with a face of 5.248 × 7.142 Å at 89.9°. Hf and Zr fill alternate planes, which cross the film. Energies are on a 2×1 k-mesh that is shifted off Γ. Levels are on a 2×2 one with Γ, which can miss a band's edge, and so are HSE06's energies, as differences from r²SCAN+rVV10's. One-shot HSE06 is HSE06's energy and levels on r²SCAN+rVV10's orbitals, without self-consistency. There is no vibrational energy, substrate or electrode. The learned potential PET-MAD, with an electrostatic term of ours, relaxed 948 arrangements of a face on 2 cuts between the layers of cations, with the inside held, and then 65 whole films. It also relaxed 8 starts made from the forms that like films take at another thickness or strain, in a smaller cell or in a like compound, or from its own with Hf and Zr exchanged. With steps from PET-MAD, r²SCAN+rVV10 relaxed 5 structures, and this is the lowest that keeps the phase. The others ended +0.02, -2.20, -2.20 and -2.20 eV from it. One that only DFT keeps may have little or no barrier against leaving its phase. No larger cell was searched, and no other phase unless this film or a like one fell into it. Every atom was free, with no symmetry. The other functionals' values are single points on that structure and on its crystal's. By our own marks, a film keeps its phase if at most a twentieth of its middle layers' bonds break, as few are new, and as vectors they lie within 0.35 Å of the crystal's on average. A bond that moves by over 1.2 Å counts as broken.", "known_errors": ["r²SCAN+rVV10's bare surface energies, as means over Wulff shapes, against 17 measured on oxides, nearly all by calorimetry on powders: 28% off on average (our mark is 25%), and 7 are too large in size; the changes between them are 79% off (mark 50%), and 37 of 49 go the right way. This missed our marks. The measurements disagree too: monoclinic ZrO2 has 3.45 J/m² by its heat of solution (Radha et al., 2009), and 1.93 by that of adsorbing water (Drazin and Castro, 2015).", "r²SCAN+rVV10's shifts of the outer atoms, against 18 from diffraction on TiO2, Al2O3, MgO and ZnO: 64% off on average (our mark is 40%), and 12 are too large in size; 16 of 18 have the right sign. This missed our marks.", "The crystals' ionisation energies in HSE06, one-shot or self-consistent, against 9 from photoemission on oxides and GaN: 7% off on average (our mark is 10%), and 3 are too large in size; the changes between them are 71% off (mark 50%), and 24 of 27 go the right way. This missed our marks.", "A search with twice the effort, from another seed, found a lower form, by over 0.02 J/m², in 0 of 40 bare films that keep their phase. The largest gain was 0.00 J/m², or 0% of their mean surface energy.", "The records give the forms so found, but a film with no such start may have missed as much.", "In PBEsol, Quantum ESPRESSO's energies for each area differ from VASP's by 1.1% on average, in 82 of our bare films.", "On average over the 306 of our bare Hf0.5Zr0.5O2 films that had both, one-shot HSE06 differs from self-consistent HSE06 by 0.2% in the energy for each area, +0.05 eV (+0.6%) in the ionisation energy and +0.13 eV (+2.4%) in the gap."], "doubts": ["Some of these results are doubtful; see the notes after them."], "thickness_at_the_crystal's_density_nm": 1.79, "r²SCAN+rVV10_phase": "Of the 81 bonds that its middle has as cut, it has broken 0, and it has made 1 new. As vectors they lie 0.16 Å from the crystal's. The coordination there is 6.5. So it keeps its phase. It is only metastable, as another film that was found lies 2.20 eV a cell (110 meV per cation) lower in r²SCAN+rVV10, at the same lattice. Of the 81 bonds that that one's middle has as cut, it has broken 8, and it has made 8 new. As vectors they lie 0.62 Å from the crystal's. The coordination there is 6.4. So it has left its phase, as it was cut. Of the compound's crystals that we calculated, each turned and strained to fit, the nearest to its middle is tetragonal (P4₂/nmc), with the atoms a root-mean-square 0.21 Å off, and the next is non-polar orthorhombic (Pbcn), at 0.45 Å. That is no close fit.", "energies": {"about": "The film's energy over that of its crystal, for the area of its two faces, so it's their mean.", "excess_energy_J_per_m2": {"r²SCAN+rVV10": 2.218, "r²SCAN": 1.955, "PBEsol": 1.842, "LDA": 2.09, "one-shot HSE06": 1.807, "spread_as_percent_of_the_main_value": 19}, "the_compound's_usual_phase": "monoclinic (P2₁/c)", "the_film's_energy_over_that_phase's_crystal_meV_per_cation": {"r²SCAN+rVV10": 557.5, "r²SCAN": 512.0, "PBEsol": 486.1, "LDA": 532.3, "one-shot HSE06": 488.8}, "its_own_crystal's_part_of_that_meV_per_cation": {"r²SCAN+rVV10": 38.7, "r²SCAN": 54.6, "PBEsol": 55.2, "LDA": 43.3, "one-shot HSE06": 66.1}}, "r²SCAN+rVV10_stress": {"about": "The film's stress beyond its crystal's, as the mean of its two faces. It's positive where a face would shrink, and x is along the cell's first axis.", "excess_stress_N_per_m": {"xx": -2.24, "yy": 2.79, "xy": -1.71}}, "r²SCAN+rVV10_polarisation": {"the_crystal's_bound_charge_by_formal_charges": "0.91 e on each face of the cell (39 μC/cm²), positive on the bottom", "cations'_mean_shift_against_the_anions_along_x_y_and_the_normal_A": {"in_the_crystal": [0.016, 0.204, -0.203], "in_the_film's_middle": [0.023, 0.193, -0.064]}, "about_that_shift": "The film's is the crystal's, plus the mean change in each middle cation's offset from the centre of the 8 anions that are its nearest in the unstrained crystal.", "that_shift_in_the_middle_along_the_crystal's_as_percent_of_it": 63}, "levels_eV": {"the_top's_vacuum_over_the_bottom's": {"r²SCAN+rVV10": 2.46, "r²SCAN": 2.46, "PBEsol": 2.22, "LDA": 2.22}, "about_the_edges": "Against the vacuum beside each face. The film's own edges are its last filled and first empty levels, wherever in the film they lie. The crystal's edges are those of the bulk, placed by the mean potential at the middle layers' cations, so they leave out surface states and confinement.", "the_film's_own_edges": {"r²SCAN+rVV10": {"top": {"ionisation_energy": 6.39, "electron_affinity": 4.26}, "bottom": {"ionisation_energy": 3.93, "electron_affinity": 1.8}, "gap": 2.13}, "one-shot HSE06": {"top": {"ionisation_energy": 7.14, "electron_affinity": 3.83}, "bottom": {"ionisation_energy": 4.68, "electron_affinity": 1.37}, "gap": 3.31}}, "the_crystal's_edges": {"r²SCAN+rVV10": {"top": {"ionisation_energy": 7.74, "electron_affinity": 3.16}, "bottom": {"ionisation_energy": 5.28, "electron_affinity": 0.7}, "gap": 4.58}, "one-shot HSE06": {"top": {"ionisation_energy": 8.49, "electron_affinity": 2.7}, "bottom": {"ionisation_energy": 6.03, "electron_affinity": 0.24}, "gap": 5.79}}}, "r²SCAN+rVV10_structure": {"about": "Coordinations are Hoppe's effective ones, with their weighted bond lengths. An anion's charge is Bader's, with its hydrogens'. A face's anions are those down to 1.2 Å under its outer layer of cations.", "space_group_within_0.05_A": "P1", "its_cut_leaves_two_like_faces": false, "the_crystal": {"coordination": 6.8, "bond_A": 2.139, "bader_charge_e": 2.67, "anions": ["4 O on 3 cations at 2.11 Å, -1.33 e", "4 O on 4 cations at 2.18 Å, -1.34 e"]}, "layers_of_cations_from_the_top": {"coordination": [5.2, 6.3, 6.6, 6.4, 6.5, 6.5, 6.5, 6.6, 6.3, 4.5], "bond_A": [2.082, 2.132, 2.126, 2.125, 2.124, 2.127, 2.13, 2.129, 2.122, 2.039], "bader_charge_e": [2.61, 2.65, 2.67, 2.67, 2.67, 2.67, 2.67, 2.67, 2.64, 2.57]}, "spacings_between_them_A": [1.506, 1.959, 1.714, 1.832, 1.791, 1.808, 1.804, 1.732, 1.763], "their_changes_from_the_crystal's_percent": [-16.0, 10.3, -4.5, 3.1, -0.2, 1.8, 0.6, -2.5, -1.7], "each_face's_anions_and_any_foreign_ones_inside": {"top": ["2 O on 2 cations at 2.00 Å, -1.25 e", "3 O on 3 cations at 2.12 Å, -1.31 e"], "bottom": ["2 O on 2 cations at 2.00 Å, -1.26 e", "2 O on 3 cations at 2.16 Å, -1.34 e"]}, "cell_A": [[5.248, 0.0, 0.0], [0.018, 7.142, 0.0], [0.0, 0.0, 31.5]], "fractional_positions": {"O": "0.0729 0.2349 0.7773; 0.2089 0.7477 0.7610; 0.6140 0.1159 0.7560; 0.7409 0.6998 0.7544; 0.3414 0.4619 0.7160; 0.2424 0.0046 0.7026; 0.8453 0.3956 0.7021; 0.7569 0.9543 0.6924; 0.1298 0.7174 0.6585; 0.6183 0.6463 0.6473; 0.2133 0.2491 0.6444; 0.7128 0.2082 0.6380; 0.3333 0.9655 0.5998; 0.8398 0.8992 0.5895; 0.2543 0.5016 0.5867; 0.7581 0.4645 0.5813; 0.1203 0.2189 0.5445; 0.6195 0.1554 0.5315; 0.2033 0.7487 0.5295; 0.7025 0.7115 0.5256; 0.3374 0.4640 0.4880; 0.8435 0.4070 0.4740; 0.2629 0.0036 0.4729; 0.7592 0.9640 0.4679; 0.1159 0.7201 0.4319; 0.6067 0.6459 0.4165; 0.2134 0.2545 0.4161; 0.7088 0.2141 0.4102; 0.3049 0.9644 0.3672; 0.8285 0.8994 0.3663; 0.2417 0.5199 0.3590; 0.7419 0.4652 0.3491; 0.1158 0.2350 0.3221; 0.6066 0.1228 0.3070; 0.7497 0.7323 0.2971; 0.2495 0.7416 0.2955; 0.3154 0.4238 0.2545; 0.9476 0.0686 0.2496; 0.7896 0.4508 0.2454; 0.4869 0.9263 0.2227", "Hf": "0.0267 0.4889 0.7533; 0.5212 0.2160 0.7000; 0.0189 0.9915 0.6445; 0.5138 0.7229 0.5880; 0.0098 0.4935 0.5309; 0.5186 0.2287 0.4715; 0.0140 0.9974 0.4196; 0.5198 0.7303 0.3562; 0.0255 0.4908 0.2982; 0.6044 0.1772 0.2469", "Zr": "0.9568 0.9857 0.7524; 0.4679 0.7438 0.7101; 0.9562 0.4806 0.6412; 0.4559 0.2436 0.5889; 0.9530 0.9767 0.5297; 0.4545 0.7398 0.4754; 0.9494 0.4836 0.4124; 0.4492 0.2568 0.3613; 0.0021 0.9762 0.3093; 0.5179 0.6725 0.2487"}}, "notes_on_the_results": {"doubts": ["By formal charges, the crystal's polarisation and any moved ions leave over 11 μC/cm² on each face. So its energy and stress include those of the field and the changed polarisation throughout it, and aren't its faces' own.", "Any faces with which it leaves its phase are passed over, so its faces needn't be those that it has at other thicknesses.", "No barrier towards the lower film was calculated, so this one may only rest on a shoulder on the way there."]}, "run_times": ["a crystal's r²SCAN+rVV10 relaxation in VASP, with steps from PET-MAD, 5 runs (12 to 24 atoms): 246 to 776 s each on 16 vCPUs (AMD EPYC, Intel Xeon).", "a search of the faces with the learned potential PET-MAD, 2 runs (60 atoms): 648 to 1,433 s each on 16 vCPUs (Intel Xeon).", "a film's r²SCAN+rVV10 relaxation in VASP, with steps from PET-MAD, 10 runs (60 atoms): 796 to 9,660 s each on 16 vCPUs (AMD EPYC, Intel Xeon).", "relaxations with the learned potential PET-MAD (60 atoms): 128 s on 8 vCPUs (AMD EPYC).", "a film's single points in VASP, in r²SCAN+rVV10, r²SCAN, PBEsol and the LDA, with Bader's charges by critic2 (60 atoms): 928 s on 16 vCPUs (Intel Xeon).", "a film's one-shot HSE06 single point in VASP, after one in r²SCAN+rVV10 (60 atoms): 1,617 s on 16 vCPUs (Intel Xeon).", "a crystal's single points in VASP, in r²SCAN+rVV10, r²SCAN, PBEsol and the LDA, with Bader's charges by critic2 (12 atoms): 135 s on 8 vCPUs (AMD EPYC).", "a crystal's one-shot HSE06 single point in VASP, after one in r²SCAN+rVV10, 3 runs (12 atoms): 174 to 210 s each on 8 vCPUs (AMD EPYC).", "a crystal's single points in VASP, in r²SCAN+rVV10, r²SCAN, PBEsol and the LDA, with Bader's charges by critic2, 2 runs (12 atoms): 169 to 322 s each on 16 vCPUs (AMD EPYC)."]}